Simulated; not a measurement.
{"formula": "C12H8Cl3NO2S", "space_group": "P-1", "property": "refractive index and optical absorption", "method": {"name": "r²SCAN+rVV10 by independent particles, moved to HSE06's gap, without excitons, local fields, phonons or spin–orbit coupling", "program": "dft", "known_error": "In our tests on three crystals of molecules or rare-gas atoms the refractive index was 6 to 9% too high, partly because their relaxed cells are denser than the measured ones."}, "notes": ["Local fields, which are strong in a molecule or a molecular ion, would lower the index most along its bonds, and can halve the birefringence, though they hardly changed a carbonate's.", "The onsets rest on HSE06's gap, which is too narrow in such crystals, and leave out excitons, which lower a real edge and so take back much of that error, or reverse it. In our two tests, that gap lay 0.3 and 0.4 eV above the measured edge of absorption.", "Coordinates of k are in the reciprocal axes of the conventional cell.", "The remaining notes are on the crystal's structure and ground state.", "In a crystal of molecules, the gap in r²SCAN+rVV10 was typically 35 to 45% narrower than by G₀W₀ in our tests."], "values": {"refractive_index_at_long_wavelengths": 1.79, "electronic_permittivity": 3.22, "refractive_index_at_589_nm": 1.84, "refractive_index_at_589_nm_by_polarisation": {"at 52° from a": 1.7, "at 30° from b": 1.87, "at 38° from a": 1.95}, "birefringence_at_long_wavelengths": 0.225, "birefringence_at_589_nm": 0.255, "abbe_number": 23, "onset_of_direct_absorption_at_1_per_μm_eV": 4.74, "onset_above_band_gap_eV": 0.01, "onset_of_direct_absorption_at_10_per_μm_eV": 4.88, "direct_absorption_at_589_nm_per_μm": 0, "efficiency_of_an_ideal_solar_cell_0.5_μm_thick_by_direct_absorption_percent": 0.0}, "structure": {"cell": {"a": 6.258, "b": 10.228, "c": 11.288, "alpha": 68.95, "beta": 78.7, "gamma": 77.91}, "sites": [["C", "2i", 0.0128, 0.2929, 0.0126], ["C", "2i", 0.0379, 0.7624, 0.1706], ["C", "2i", 0.0434, 0.9616, 0.6485], ["C", "2i", 0.064, 0.2995, 0.3263], ["C", "2i", 0.0917, 0.7736, 0.0425], ["C", "2i", 0.1237, 0.3177, 0.7552], ["C", "2i", 0.1528, 0.7268, 0.6341], ["C", "2i", 0.1725, 0.0655, 0.3144], ["C", "2i", 0.1765, 0.3711, 0.9377], ["C", "2i", 0.2061, 0.8565, 0.6231], ["C", "2i", 0.2281, 0.1955, 0.2995], ["C", "2i", 0.2337, 0.3847, 0.8084], ["H", "2i", 0.0346, 0.7156, 0.8879], ["H", "2i", 0.0834, 0.064, 0.6365], ["H", "2i", 0.1246, 0.8119, 0.2128], ["H", "2i", 0.1063, 0.4011, 0.3152], ["H", "2i", 0.2614, 0.4231, 0.9788], ["H", "2i", 0.3236, 0.5998, 0.5229], ["H", "2i", 0.3749, 0.8758, 0.591], ["H", "2i", 0.3952, 0.2172, 0.2657], ["O", "2i", 0.3948, 0.588, 0.3479], ["O", "2i", 0.4963, 0.5498, 0.8024], ["N", "2i", 0.324, 0.6226, 0.6038], ["S", "2i", 0.4371, 0.4919, 0.7169], ["Cl", "2i", 0.1774, 0.3355, 0.5945], ["Cl", "2i", 0.2949, 0.8725, 0.951], ["Cl", "2i", 0.379, 0.9312, 0.2906]], "relaxed_in": "r²SCAN+rVV10", "starting_structure": "a measured one from the Crystallography Open Database"}, "ground_state": {"method": "r²SCAN+rVV10", "program": "dft", "energy_above_hull_meV_per_atom": 303, "magnetic_order": "none"}, "notes_on_the_results": {"notes": ["Every transition is moved up by 0.76 eV, which makes the least direct gap 4.74 eV, as in HSE06. That is also its band gap, to within 0.02 eV.", "The transition across r²SCAN+rVV10's least direct gap, at the zone-boundary point k = (0.5, 0, 0), is weak: its Kane energy 2|p|²/m is 0.55 eV, as a mean over polarisations. The first transition at that point whose mean Kane energy is 1 eV or more lies 0.26 eV higher.", "Some polarisation reaches 1 per μm at 4.74 eV, and at 4.86 eV all of them do, a spread of 0.12 eV. The first polarisation lies at 35° from c and the last at 48° from a, 87° apart.", "Up to 12 eV, the mean ε₂, smoothed by 0.1 eV, has 5 peaks, of which the lowest in energy and the most prominent are 6.2 at 5.6 eV, 3.9 at 6.1 eV, 3.4 at 10.5 eV and 3.8 at 11.6 eV.", "The remaining notes are on the crystal's structure and ground state.", "Its volume ends 8% smaller than in the measured structure from which it began. The calculation leaves out thermal and zero-point expansion."]}, "run_times": {"this_property": ["HSE06 single point with band energies (54 atoms, 12 k-points, bands at 7 k-points): 63 s on 32 vCPUs (Intel Xeon).", "r²SCAN+rVV10 single point with independent-particle optics (54 atoms, 30 k-points, 247 bands, k·p interpolation between the k-points): 35 s on 16 vCPUs (AMD EPYC).", "r²SCAN+rVV10 single point with independent-particle optics (54 atoms, 30 k-points, 1 k-point for the optics, 88 empty bands): 27 s on 16 vCPUs (AMD EPYC).", "Together these used 50 vCPU-minutes."]}}